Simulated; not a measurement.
{"formula": "VCr3Mn2", "space_group": "Cm", "property": "orbital make-up of the electronic states", "method": {"name": "r²SCAN, with Löwdin's projections of the states", "program": "our DFT code", "known_error": "In our tests on 61 crystals, our DFT code and VASP agreed within 0.05 eV on a centre and 1 point on a share nine times in ten, but another choice of orbitals often changes a share by 10 to 60% of itself, and typically moves a centre by 0.1 eV, or by 0.3 for an early metal's d and 0.7 for a metal's p."}, "notes": ["Our DFT code projects the states on free atoms' orbitals, made orthogonal by Löwdin's method, and our own script averages over energy, so counts and shares are approximate.", "A shell's centre is the mean energy of the middle 80% of its filled states, over all its element's atoms, and its marks are the means around their 10% and 90% points. Its count includes its share of the bonds, so a formally empty shell has one too.", "Energies are from the Fermi level, and states are counted down to −12 eV, or −17 for V 3d and Cr 3d. A shell may have gaps between its marks, so its centre is a mean and needn't be a level. Weight in a distant band can pull a mark far out, and the centre too.", "Densities of states are of both spins, and are converged to about 5%, except beside narrow peaks and in dips. Those at the Fermi level are averaged over about 0.1 eV, so beside a steep edge they take in its tail.", "The rest of the states lies in shells that aren't named, such as most elements' outer s, or in no orbital, as between the atoms. Most metals' empty p shells aren't projected on, so their neighbours' counts and shares take in part of that weight.", "The remaining notes are on the crystal's structure and ground state.", "r²SCAN puts the magnetic metals Cr, Fe and Co too low in energy beside many of their compounds, so one that has been made can seem unstable, most of all where that element is among its competing phases.", "r²SCAN can give a metal moments that are too large, or that the real one lacks, and can choose the wrong order.", "r²SCAN's large moments on Cr or Mn made several metals' volumes over 5% too large in our tests."], "values": {"filled_shells": {"V 3d": {"electrons_per_atom": 4.0, "centre_eV": -1.96, "lower_mark_eV": -4.0, "upper_mark_eV": -1.1}, "Cr 3d": {"electrons_per_atom": 5.1, "centre_eV": -2.56, "lower_mark_eV": -4.1, "upper_mark_eV": -1.3}, "Mn 3d": {"electrons_per_atom": 5.6, "centre_eV": -3.39, "lower_mark_eV": -4.4, "upper_mark_eV": -1.6}}, "states_at_the_fermi_level_per_eV_per_atom": 0.79, "mean_states_per_eV_per_atom_in_ranges_from_the_fermi_level": {"−1.5 to 0 eV": 0.66, "−0.3 to 0 eV": 0.51, "0 to 0.3 eV": 1.04, "0 to 1.5 eV": 1.33}, "shares_at_the_fermi_level_percent": {"Cr 3d": 42, "Mn 3d": 34, "V 3d": 8, "the rest": 16}, "states_at_the_fermi_level_per_eV_per_atom_of_its_element": {"V 3d": 0.38, "Cr 3d": 0.66, "Mn 3d": 0.8}}, "structure": {"cell": {"a": 9.036, "b": 4.224, "c": 5.2, "beta": 125.55}, "sites": [["V", "2a", 0, 0, 0], ["Cr", "2a", 0.0007, 0, 0.5005], ["Cr", "2a", 0.3338, 0, 0.9974], ["Cr", "2a", 0.3327, 0, 0.4946], ["Mn", "2a", 0.6649, 0, 0.9997], ["Mn", "2a", 0.6685, 0, 0.5032]], "relaxed_in": "r²SCAN", "starting_structure": "a calculated one from the Alexandria database"}, "ground_state": {"method": "r²SCAN", "program": "our DFT code", "energy_above_hull_meV_per_atom": 71, "magnetic_order": "antiferromagnetic"}, "notes_on_the_results": {"notes": ["Within 1.5 eV of the Fermi level the density of states, per eV and atom and averaged over about 0.1 eV, is highest (2.02) at +1.15 eV. Within 1.5 eV of the Fermi level it is lowest (0.11) at −0.50 eV."]}, "run_times": {"this_property": ["Our DFT code, r²SCAN single point with density of states (12 atoms, 315 k-points, 1,872-point k-mesh for the density of states, spin-polarised): 1.8 min on 16 vCPUs (AMD EPYC)."]}}